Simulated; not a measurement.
{"formula": "LiSrLuS3", "space_group": "C2/m", "property": "spin–orbit splittings at the band edges", "method": {"name": "r²SCAN with spin–orbit coupling", "program": "dft", "known_error": "In our tests on 11 semiconductors with no atom heavier than tellurium, r²SCAN's split-off energies were typically 5% under the measured ones (in Carrier and Wei, arXiv:cond-mat/0403409), while its gaps are usually too narrow, and its spin splittings have had only one test against measurement (Sakano et al., arXiv:1205.3005)."}, "notes": ["The bands, and so the gap, were made self-consistent with spin–orbit coupling, with no atom moved.", "The crystal has an inversion, which with time reversal keeps every level twofold, so no band's spins are split.", "Coordinates of k are in the reciprocal axes of the conventional cell.", "The remaining notes are on the crystal's structure and ground state.", "The gap in r²SCAN is typically 20 to 30% too narrow, by our tests."], "values": {"r²SCAN_gap_without_the_coupling_eV": 2.1, "r²SCAN_gap_with_the_coupling_eV": 2.09, "valence_top_at": "Γ", "conduction_bottom_at": "zone-boundary point k = (1, 0, 0)", "valence_spin_splitting_meV": 0, "valence_spin_splitting_coefficient_α_eV_Å": 0, "conduction_spin_splitting_meV": 0, "conduction_spin_splitting_coefficient_α_eV_Å": 0}, "structure": {"cell": {"a": 16.716, "b": 3.912, "c": 8.266, "beta": 104.1}, "sites": [["Li", "4i", 0.0036, 0, 0.701], ["Sr", "4i", 0.3651, 0, 0.9346], ["Lu", "4i", 0.3349, 0, 0.4154], ["S", "2a", 0, 0, 0], ["S", "2d", 0, 0.5, 0.5], ["S", "4i", 0.169, 0, 0.3622], ["S", "4i", 0.174, 0, 0.8074]], "relaxed_in": "r²SCAN", "starting_structure": "a calculated one from the Open Quantum Materials Database"}, "ground_state": {"method": "r²SCAN", "program": "dft", "energy_above_hull_meV_per_atom": 9, "magnetic_order": "none"}, "notes_on_the_results": {"notes": ["Without the coupling, neither edge is a threefold level that lies clear of the other bands, so no split-off energy is given."]}, "run_times": {"this_property": ["r²SCAN+SOC single point with band energies (12 atoms, 36 k-points, with a search for the band edges over many further k-points): 7 s on 16 vCPUs (AMD EPYC)."]}}